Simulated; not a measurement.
{"title": "Ligand exchange on a hydrogen-ended face, on Si(100)-(2×1), with one H on each dimer atom: Ge(OMe)₄ binds at Si–H and loses OMe as MeOH", "sort": "ligand exchange on a hydrogen-ended face", "process": "Steps of this sort occur in a precursor's half-cycle of atomic layer deposition. These molecules and this surface are one of many combinations that were calculated for comparison, and need not be a working process.", "equation": "Si–H* + Ge(OMe)₄ → Si–Ge(OMe)₃* + MeOH", "notation": "A star marks what is bound to the surface. OMe is methoxo.", "surface": "Si(100)-(2×1), with one H on each dimer atom", "molecules": ["Ge(OMe)₄, tetramethoxygermane", "MeOH, methanol"], "series": [{"series": "on several surfaces: Ge(OMe)₄ binds at X–H and loses OMe as MeOH", "what_changes": "the surface", "here": "Si(100)-(2×1), with one H on each dimer atom"}, {"series": "on Si(100)-(2×1), with one H on each dimer atom: M(OMe)₄ binds at Si–H and loses OMe as MeOH", "what_changes": "the central atom M", "here": "Ge"}, {"series": "on Si(100)-(2×1), with one H on each dimer atom: GeL₄ binds at Si–H and loses L as HL", "what_changes": "the ligand L", "here": "OMe"}], "method": {"slab": "The slab was cut from the bulk crystal, with 7 atomic layers and an H-capped back. The lowest 2 layers and their H are held. The cell has r²SCAN+rVV10's own lattice constants. This is the flat monohydride, whereas a wafer that was last cleaned in HF is rougher and richer in H. For this record DFT relaxed all but the 32 held atoms of the slab's 80 (Si₅₆H₂₄), in a periodic cell of 10.87 by 10.87 Å at 90° (1.18 nm²) that is 30 Å high. Any DFT that went into making the slab beforehand, as for its lattice constants, was done in our DFT code, another plane-wave PAW code.", "dft": "Plane-wave PAW DFT in VASP 6.6.1, with a cutoff of 500 eV, a 2×2 mesh of k-points shifted from Γ by 0.5 and 0.5 of a step, Gaussian smearing of 0.01 eV and a dipole correction. Each gas is one molecule in a box, at the same cutoff. The PAW datasets are VASP's C_GW_new, Ge_d, H_GW, O_GW_new and Si, whose projectors are applied in real space on slabs. Structures were converged on r²SCAN+rVV10's own forces, to 0.03 eV/Å unless a doubt says otherwise, by our optimiser, in which a learned potential only chooses the next point. Each energy is then a single point from a fresh start, with its total moment held at a whole number. Where a closed shell on a slab had orbitals that polarise easily, or a narrow gap, a start with opposed moments was tried too, and a triplet if that won, if the gap was narrow or, in r²SCAN+rVV10, if one atom had filled and empty levels close together. A molecule with a small gap was tried at other total moments. Other methods began from r²SCAN+rVV10's moments, and on a slab kept an open shell's total. The lowest state is given, and that search can miss a lower one. The values in HSE06-D3(BJ), rev-vdW-DF2 and RPBE are such single points on r²SCAN+rVV10's structures, and not those methods' own minima or saddles. RPBE has no dispersion term, so can put a state that dispersion binds, as it does a large adsorbed molecule, far too high. Short launches in RPBE start each run, seed its spins, and print the charges of r²SCAN+rVV10's orbitals, which they then hold still. Their energies and forces, of which VASP can warn, aren't used.", "search": "Paths were searched with the potential PET-MAD (PET-MAD-S 1.6, learned from r²SCAN without spin), with D3(BJ) added. From 2 choices of reacting atoms it relaxed 224 poses with the bonds half made, tried to climb from 32 of them to saddles, and drove the bonds from 20 other starts, and found 19 paths, repeats included. A second learned potential made 184 further searches for saddles and relaxed 200 poses of the adsorbed gas. 8 of the lowest paths were then tried in DFT. The record gives one that runs downhill from the gas if there is one, and otherwise the lowest, preferring those without side reactions. Each saddle has a negative curvature in DFT, and was followed down on both sides. A lower path, or another reaction altogether, may exist. Any barrier between the gas and the path's start wasn't searched for in DFT.", "clusters": "A value “on a cluster” is the slab's in HSE06-D3(BJ), plus the named method's less HSE06-D3(BJ)'s on C4H22GeO4Si4, which is cut from each structure around the reacting atoms, with H on its 8 cut bonds. A gas is its own cluster. Those runs are PySCF's, all-electron and scalar-relativistic (X2C), with density fitting and no counterpoise correction. The functionals are in x2c-TZVPPall with added diffuse functions, and the VV10 and rVV10 terms are evaluated on densities that were converged without them. Whatever the cluster leaves out, such as most of a molecule's binding by dispersion, stays the hybrid's. As a test of the cut, the change from r²SCAN+rVV10 to HSE06-D3(BJ) in the barrier differs by 0.02 eV between cluster and slab, or 1% of that value. In six other cases, ωB97M-V's values on a cluster lay a mean 0.07 eV (6%) from its values on the whole slab in our DFT code, mostly binding more, and 0.19 eV (25%) for one adsorption.", "zero_point_terms": "They are harmonic, from the vibrations of 15 atoms at and around the reacting bonds, with all the others held. Each is for r²SCAN+rVV10's own states, and needn't suit a method whose value is between others. None is given for a value whose free molecule isn't wholly among those atoms. DFT's are from central differences of 0.03 Å, which soften the turning of an X–H, so that a free H₂'s or HF's reads up to about 200i cm⁻¹. "}, "known_errors": ["This sort of step hasn't been checked against measurements. Where 17 of our saddles' energies from the gas were set against experiments, mostly for small molecules on silicon and metals, r²SCAN+rVV10 was off by 0.38 eV on average (70% of their mean size), and too low in 16. On the same structures the error was 0.30 eV (55%) in rev-vdW-DF2, 0.28 eV (51%) in RPBE. These checks, and any counts of repeated searches, are from calculations in our DFT code, another code. On our DFT code's structures for 81 cases, VASP's barriers and energies differed from that code's by a mean 0.016 eV in r²SCAN+rVV10 (1.4% of their mean size), by 0.009 eV or less in HSE06-D3(BJ) and RPBE (under 1%), and by 0.031 eV in rev-vdW-DF2 (3%). In the 38 quickest of 64 cases that were repeated whole, r²SCAN+rVV10's values differed by a median 0.013 eV (1%). But three of those searches ended with another path or site, and had values up to fourfold, or 1.5 eV, apart.", "In 97 random steps of this kind, searched with one potential, a second search with twice the tries found a path more than 0.1 eV lower, or one with no barrier, in 16, where barriers averaged 0.9 eV. Three slower ones hadn't ended, and neither search can find a mechanism that wasn't among its routes.", "In our DFT code, a finer k-mesh moved barriers and reaction energies by under 0.01 eV on average (under 1%), and by 0.17 eV at most.", "Energies are electronic ones, extrapolated to no smearing, with no zero-point, thermal or entropy terms and no spin–orbit coupling. They hold for this slab and coverage, and the slab's size wasn't varied for this case."], "reacting_bonds": {"site_and_mechanism": "at a SiH bonded to three Si, with that group's own hydrogen", "bonds_to_form": ["H79–O88", "Ge81–Si55"], "bonds_to_break": ["Si55–H79", "Ge81–O88"]}, "outcome": "One saddle was found on the path.", "values": [{"quantity": "barrier", "definition": "The energy of the saddle less that of the adsorbed complex. The path itself starts 0.09 eV above the latter, and no barrier between those two was calculated.", "eV": {"r²SCAN+rVV10": 1.45, "HSE06-D3(BJ)": 1.55, "rev-vdW-DF2": 1.33, "RPBE": 1.57, "ωB97M-V on a cluster": 1.76}, "agreement": "The slab's 3 methods with dispersion span 0.22 eV, or 15% of r²SCAN+rVV10's value.", "zero_point_term_to_add_eV": {"r²SCAN+rVV10": -0.07}}, {"quantity": "saddle's energy from the gas", "definition": "The energy of the saddle less that of the reactants apart. It's negative where the saddle lies below the gas's level.", "eV": {"r²SCAN+rVV10": 0.98, "HSE06-D3(BJ)": 1.03, "rev-vdW-DF2": 0.88, "RPBE": 2.03, "ωB97M-V on a cluster": 1.23}, "agreement": "The slab's 3 methods with dispersion agree on the sign, and span 0.15 eV, or 15% of r²SCAN+rVV10's value. RPBE, without dispersion, has the same sign as r²SCAN+rVV10."}, {"quantity": "reverse barrier", "definition": "The energy of the saddle less that of the path's end.", "eV": {"r²SCAN+rVV10": 1.74, "HSE06-D3(BJ)": 1.91, "rev-vdW-DF2": 1.69, "RPBE": 1.54, "ωB97M-V on a cluster": 2.0}, "agreement": "The slab's 3 methods with dispersion span 0.22 eV, or 13% of r²SCAN+rVV10's value.", "zero_point_term_to_add_eV": {"r²SCAN+rVV10": -0.14}}, {"quantity": "largest rise", "definition": "Each method's own largest rise from one state to a later one, between the reactants and the products, among the states that it calculated. In r²SCAN+rVV10 it's from the adsorbed complex to the saddle.", "eV": {"r²SCAN+rVV10": 1.45, "HSE06-D3(BJ)": 1.55, "rev-vdW-DF2": 1.33, "RPBE": 2.03, "ωB97M-V on a cluster": 1.76}, "agreement": "The slab's 3 methods with dispersion span 0.22 eV, or 15% of r²SCAN+rVV10's value.", "zero_point_term_to_add_eV": {"r²SCAN+rVV10": -0.07}}, {"quantity": "adsorption energy", "definition": "The energy of the adsorbed complex less that of the reactants apart. It's negative where the gas binds, before it reacts. Only places near the reacting sites were searched.", "eV": {"r²SCAN+rVV10": -0.47, "HSE06-D3(BJ)": -0.53, "rev-vdW-DF2": -0.45, "RPBE": 0.45, "ωB97M-V on a cluster": -0.53}, "agreement": "The slab's 3 methods with dispersion agree on the sign, and span 0.08 eV, or 17% of r²SCAN+rVV10's value. RPBE, without dispersion, has the opposite sign to r²SCAN+rVV10."}, {"quantity": "reaction energy", "definition": "The energy of the products apart less that of the reactants apart. It's negative where the step releases energy. The surface after was relaxed from this path's end, and may not be in its lowest form.", "eV": {"r²SCAN+rVV10": -0.37, "HSE06-D3(BJ)": -0.57, "rev-vdW-DF2": -0.46, "RPBE": 0.11, "ωB97M-V on a cluster": -0.41}, "agreement": "The slab's 3 methods with dispersion agree on the sign, and span 0.20 eV, or 54% of r²SCAN+rVV10's value. RPBE, without dispersion, has the opposite sign to r²SCAN+rVV10."}, {"quantity": "reaction energy to the lowest product found", "definition": "The same equation's energy, to the lowest product of a separate search over sites and conformers, which a learned potential proposed and DFT relaxed. No path to that product was calculated. This case's series take this value. Its route or site, before it relaxed: at a SiH bonded to three Si, with that group's own hydrogen. In it Si55 is bonded to Si42, Si47, Ge81 and Si54; Ge81 is bonded to O88, O98, O93 and Si55. It's the lower of the two in r²SCAN+rVV10, but in RPBE the product of the plain reaction energy lies lower.", "eV": {"r²SCAN+rVV10": -0.44, "HSE06-D3(BJ)": -0.65, "rev-vdW-DF2": -0.54, "RPBE": 0.15}, "agreement": "The slab's 3 methods with dispersion agree on the sign, and span 0.21 eV, or 48% of r²SCAN+rVV10's value. RPBE, without dispersion, has the opposite sign to r²SCAN+rVV10."}, {"quantity": "reaction energy before anything leaves", "definition": "The energy of the path's end less that of the reactants apart.", "eV": {"r²SCAN+rVV10": -0.76, "HSE06-D3(BJ)": -0.88, "rev-vdW-DF2": -0.8, "RPBE": 0.49, "ωB97M-V on a cluster": -0.77}, "agreement": "The slab's 3 methods with dispersion agree on the sign, and span 0.12 eV, or 16% of r²SCAN+rVV10's value. RPBE, without dispersion, has the opposite sign to r²SCAN+rVV10."}, {"quantity": "desorption energy of what leaves", "definition": "The energy of the products apart less that of the path's end. It includes the surface's relaxation afterwards, and no barrier to it was searched for.", "eV": {"r²SCAN+rVV10": 0.39, "HSE06-D3(BJ)": 0.31, "rev-vdW-DF2": 0.34, "RPBE": -0.38, "ωB97M-V on a cluster": 0.36}, "agreement": "The slab's 3 methods with dispersion agree on the sign, and span 0.08 eV, or 21% of r²SCAN+rVV10's value. RPBE, without dispersion, has the opposite sign to r²SCAN+rVV10.", "zero_point_term_to_add_eV": {"r²SCAN+rVV10": -0.04}}], "rate_constants": {"about": "log₁₀ of rates in s⁻¹ over one saddle at one site, by harmonic transition-state theory. Each takes its method's energies, and r²SCAN+rVV10's quantum vibrations of the atoms that the zero-point terms cover, with those under 50 cm⁻¹ raised to that. The spread is that of the methods with dispersion. It isn't the whole error, since tunnelling, other paths, anharmonic motion and the other atoms' entropy are left out. None is given where a barrier is too low for the theory, or from a molecule that the method binds by under 3kT. They haven't been checked against measurements, and aren't rates of growth or etching.", "tables": [{"of": "From the adsorbed complex over the saddle. The molecule can desorb instead, so this doesn't rank gases by how readily they react.", "rates": [{"celsius": 100, "log10_per_second": {"r²SCAN+rVV10": -6.1, "HSE06-D3(BJ)": -7.6, "rev-vdW-DF2": -4.6, "RPBE": null, "ωB97M-V on a cluster": -10.4}, "spread_in_decades": 5.8}, {"celsius": 200, "log10_per_second": {"r²SCAN+rVV10": -2.2, "HSE06-D3(BJ)": -3.3, "rev-vdW-DF2": -0.9, "RPBE": null, "ωB97M-V on a cluster": -5.5}, "spread_in_decades": 4.6}, {"celsius": 300, "log10_per_second": {"r²SCAN+rVV10": 0.5, "HSE06-D3(BJ)": -0.5, "rev-vdW-DF2": 1.5, "RPBE": null, "ωB97M-V on a cluster": -2.3}, "spread_in_decades": 3.8}, {"celsius": 400, "log10_per_second": {"r²SCAN+rVV10": 2.3, "HSE06-D3(BJ)": 1.5, "rev-vdW-DF2": 3.1, "RPBE": null, "ωB97M-V on a cluster": -0.1}, "spread_in_decades": 3.2}]}, {"of": "Backwards from the path's end over the saddle. The molecule can desorb instead, so this doesn't rank gases by how readily they react.", "rates": [{"celsius": 100, "log10_per_second": {"r²SCAN+rVV10": -9.6, "HSE06-D3(BJ)": -11.8, "rev-vdW-DF2": -8.9, "RPBE": null, "ωB97M-V on a cluster": -13.1}, "spread_in_decades": 4.2}, {"celsius": 200, "log10_per_second": {"r²SCAN+rVV10": -5.0, "HSE06-D3(BJ)": -6.8, "rev-vdW-DF2": -4.5, "RPBE": null, "ωB97M-V on a cluster": -7.8}, "spread_in_decades": 3.3}, {"celsius": 300, "log10_per_second": {"r²SCAN+rVV10": -2.1, "HSE06-D3(BJ)": -3.5, "rev-vdW-DF2": -1.6, "RPBE": null, "ωB97M-V on a cluster": -4.4}, "spread_in_decades": 2.8}, {"celsius": 400, "log10_per_second": {"r²SCAN+rVV10": 0.0, "HSE06-D3(BJ)": -1.2, "rev-vdW-DF2": 0.4, "RPBE": null, "ωB97M-V on a cluster": -1.9}, "spread_in_decades": 2.3}]}]}, "notes": ["HSE06-D3(BJ)'s exact exchange is on VASP's coarser grid (PRECFOCK = Fast). "], "states": {"about": "All of these are r²SCAN+rVV10's, unless a key names another method. An atom's number is its place in the cell, and a bonded neighbour is any atom within about 1.3 times the sum of the covalent radii, which at a saddle can be a mere contact. Energies count from the surface before the step, with any arriving gas far away. An imaginary wavenumber is from DFT's curvature along a direction that the optimiser's model gave, so its size is roughly a lower limit. Stiff vibrations are the harmonic ones above 1300 cm⁻¹, of the atoms around the reacting bonds alone. A slab's gap and edges are those of the whole thin slab at its k-points, surface states and underside included, so they aren't the material's own. Those points omit Γ, so they can overstate even the slab's gap, and serve only to compare states. Where a molecule has no bound empty level, its LUMO is a state of its box. The dipole is the whole cell's, and is positive where its positive end is on top. Bader's charges are left out where their basins were doubtful, and on a slab with covalent bonds between like atoms, where their signs can mislead. Hirshfeld's are on another scale, and are usually several times smaller. ", "in_order": [{"state": "the surface before the step", "is": "a minimum", "lengths_Å": {"Si55–H79": 1.49}, "stiff_vibrations_per_cm": [2153, 2159], "bonded_neighbours_Å": {"Si55": "H79 1.49, Si47 2.35, Si42 2.35, Si54 2.41", "H79": "Si55 1.49"}, "hirshfeld_charges_e": {"Si55": 0.07, "H79": -0.07}, "gap_eV": {"r²SCAN+rVV10": 1.69, "HSE06-D3(BJ)": 2.12}, "band_edges_from_the_vacuum_eV": {"r²SCAN+rVV10": {"highest_filled": -5.26, "lowest_empty": -3.56}, "HSE06-D3(BJ)": {"highest_filled": -5.5, "lowest_empty": -3.38}}, "dipole_e_Å": 0.04}, {"state": "the arriving gas", "is": "a molecule of GeC₄H₁₂O₄", "lengths_Å": {"Ge81–O88": 1.76}, "stiff_vibrations_per_cm": [1462, 1484, 1492, 2994, 3062, 3096], "bonded_neighbours_Å": {"Ge81": "O93 1.76, O98 1.76, O83 1.76, O88 1.76", "O88": "C87 1.43, Ge81 1.76"}, "hirshfeld_charges_e": {"Ge81": 0.62, "O88": -0.24}, "homo_lumo_gap_eV": {"r²SCAN+rVV10": 6.09, "HSE06-D3(BJ)": 7.14}}, {"state": "the adsorbed complex", "is": "a minimum off the path, the lowest that was found with the gas whole, which may lie at another site", "energy_eV": -0.47, "lengths_Å": {"Ge81–O88": 1.77, "Ge81–H79": 2.93, "O88–H79": 2.57}, "stiff_vibrations_per_cm": [1459, 1482, 1486, 2172, 2187, 2979, 3042, 3093], "bonded_neighbours_Å": {"H79": "Si55 1.49", "Ge81": "O98 1.75, O83 1.76, O93 1.76, O88 1.77", "O88": "C87 1.43, Ge81 1.77"}, "hirshfeld_charges_e": {"H79": -0.07, "Ge81": 0.63, "O88": -0.23}, "gap_eV": {"r²SCAN+rVV10": 1.69, "HSE06-D3(BJ)": 2.12}, "dipole_e_Å": 0.26}, {"state": "the path's start", "is": "a minimum", "energy_eV": -0.38, "lengths_Å": {"H79–O88": 2.52, "Ge81–Si55": 3.96, "Si55–H79": 1.48, "Ge81–O88": 1.76}}, {"state": "the saddle", "is": "a saddle", "energy_eV": 0.98, "lengths_Å": {"H79–O88": 1.2, "Ge81–Si55": 2.92, "Si55–H79": 1.86, "Ge81–O88": 1.92}, "angles_deg": {"Si55–H79–O88": 161, "Ge81–O88–H79": 79, "H79–Si55–Ge81": 45, "O88–Ge81–Si55": 74}, "imaginary_wavenumber_per_cm": 1077, "stiff_vibrations_per_cm": [1382, 1451, 1476, 1480, 2155, 3013, 3103, 3138], "bonded_neighbours_Å": {"Si55": "H79 1.86, Si47 2.36, Si42 2.36, Si54 2.42, Ge81 2.92", "H79": "O88 1.20, Si55 1.86", "Ge81": "O83 1.77, O93 1.77, O98 1.78, O88 1.92, Si55 2.92", "O88": "H79 1.20, C87 1.45, Ge81 1.92"}, "hirshfeld_charges_e": {"Si55": -0.02, "H79": 0.04, "Ge81": 0.58, "O88": -0.14}, "gap_eV": {"r²SCAN+rVV10": 1.7, "HSE06-D3(BJ)": 2.13}, "dipole_e_Å": 0.64}, {"state": "the path's end", "is": "a minimum", "energy_eV": -0.76, "lengths_Å": {"H79–O88": 0.96, "Ge81–Si55": 2.37, "Si55–H79": 4.01, "Ge81–O88": 3.24}, "bonded_neighbours_Å": {"Si55": "Si42 2.35, Si47 2.36, Si54 2.41, Ge81 2.37", "H79": "O88 0.96", "Ge81": "O83 1.77, O98 1.78, O93 1.80, Si55 2.37", "O88": "H79 0.96, C87 1.43"}, "hirshfeld_charges_e": {"Si55": 0.03, "H79": 0.13, "Ge81": 0.46, "O88": -0.19}, "gap_eV": {"r²SCAN+rVV10": 1.7, "HSE06-D3(BJ)": 2.13}, "dipole_e_Å": 0.1}, {"state": "the surface after the step", "is": "a minimum", "lengths_Å": {"Ge81–Si55": 2.37}, "stiff_vibrations_per_cm": [2172], "bonded_neighbours_Å": {"Si55": "Si42 2.35, Si47 2.35, Si54 2.40, Ge81 2.37", "Ge81": "O83 1.77, O93 1.78, O98 1.79, Si55 2.37"}, "hirshfeld_charges_e": {"Si55": 0.02, "Ge81": 0.45}, "gap_eV": {"r²SCAN+rVV10": 1.7, "HSE06-D3(BJ)": 2.13}, "band_edges_from_the_vacuum_eV": {"r²SCAN+rVV10": {"highest_filled": -5.21, "lowest_empty": -3.51}, "HSE06-D3(BJ)": {"highest_filled": -5.48, "lowest_empty": -3.35}}, "dipole_e_Å": 0.07}, {"state": "the leaving gas", "is": "a molecule of CH₄O", "lengths_Å": {"H79–O88": 0.96}, "stiff_vibrations_per_cm": [1366, 1465, 1487, 1499, 2980, 3034, 3111, 3796], "bonded_neighbours_Å": {"H79": "O88 0.96", "O88": "H79 0.96, C87 1.42"}, "hirshfeld_charges_e": {"H79": 0.16, "O88": -0.24}, "homo_lumo_gap_eV": {"r²SCAN+rVV10": 6.38, "HSE06-D3(BJ)": 7.05}}]}, "structures": {"about": "Positions in Å of the reacting groups and the atoms that hold them, with the vacuum along +z. The slab is periodic in its plane, so two bonded atoms may be printed a cell apart. The minima and saddles are r²SCAN+rVV10's.", "the path's start": "Si42 6.87 9.43 13.71; Si47 9.59 12.15 13.71; Si54 10.35 8.67 14.95; Si55 8.65 10.38 14.92; H79 8.23 10.82 16.27; Ge81 8.48 10.27 18.88; C82 7.50 7.71 18.84; O83 8.23 8.71 18.12; H84 7.53 6.80 18.24; H85 7.95 7.52 19.82; H86 6.45 8.00 18.98; C87 5.95 10.96 18.13; O88 7.23 11.45 18.50; H89 6.00 10.30 17.26; H90 5.46 10.43 18.96; H91 5.34 11.83 17.87; C92 11.20 10.45 18.78; O93 9.97 11.03 18.34; H94 11.19 10.23 19.86; H95 11.99 11.17 18.58; H96 11.42 9.52 18.24; C97 8.64 11.10 21.47; O98 8.54 9.95 20.62; H99 9.56 11.67 21.27; H100 7.78 11.76 21.35; H101 8.68 10.73 22.50", "the saddle": "Si42 6.89 9.44 13.72; Si47 9.58 12.14 13.73; Si54 10.34 8.68 14.94; Si55 8.63 10.39 15.00; H79 7.69 11.22 16.37; Ge81 8.66 10.23 17.91; C82 7.64 7.75 18.64; O83 8.17 8.56 17.58; H84 7.41 6.78 18.19; H85 8.36 7.63 19.45; H86 6.72 8.18 19.05; C87 5.96 11.09 17.77; O88 7.31 11.52 17.48; H89 5.72 10.19 17.20; H90 5.88 10.89 18.84; H91 5.29 11.90 17.48; C92 11.34 10.48 18.52; O93 10.28 10.89 17.64; H94 10.97 10.26 19.53; H95 12.05 11.31 18.57; H96 11.84 9.60 18.12; C97 8.58 11.54 20.33; O98 8.44 10.28 19.68; H99 9.48 12.07 20.00; H100 7.72 12.19 20.14; H101 8.66 11.35 21.40", "the path's end": "Si42 6.85 9.43 13.74; Si47 9.60 12.16 13.73; Si54 10.38 8.64 14.91; Si55 8.67 10.34 14.91; H79 4.90 10.41 16.26; Ge81 8.74 10.75 17.24; C82 7.25 9.24 19.07; O83 8.47 9.38 18.34; H84 7.39 8.42 19.77; H85 7.01 10.15 19.63; H86 6.41 9.01 18.40; C87 4.88 11.46 17.90; O88 5.54 10.93 16.75; H89 4.42 10.67 18.50; H90 5.65 11.96 18.49; H91 4.11 12.19 17.62; C92 11.09 11.34 18.58; O93 10.51 11.02 17.32; H94 10.59 12.21 19.04; H95 12.14 11.59 18.41; H96 11.02 10.50 19.28; C97 8.07 13.40 17.46; O98 7.98 12.13 18.08; H99 9.07 13.83 17.55; H100 7.81 13.35 16.39; H101 7.35 14.07 17.94"}, "run_times": ["search for the step's paths with the learned potential PET-MAD and D3(BJ) (101 atoms): 4,457 s on 16 vCPUs (AMD EPYC).", "first guesses at the step's saddles with the learned potential PET-MAD and D3(BJ) (101 atoms): 310 s on 16 vCPUs (AMD EPYC).", "searches for saddles and their ends with a learned potential, and not DFT, 3 runs (101 atoms): 40 to 242 s each on one shared H100.", "relaxations with a learned potential, and not DFT, 2 runs (95 to 101 atoms): 35 to 60 s each on one shared H100.", "checks of the proposed structures with the learned potential PET-MAD and D3(BJ), 2 runs (101 atoms): 29 to 183 s each on 8 vCPUs (AMD EPYC).", "search for the lowest product with the learned potential PET-MAD and D3(BJ) (101 atoms): 696 s on 16 vCPUs (AMD EPYC).", "single points of a molecule or a capped cluster in HSE06-D3(BJ), ωB97M-V, r²SCAN+rVV10, in a triple-zeta basis, in PySCF, 3 runs (6 to 21 atoms): 23 to 132 s each on 8 vCPUs (AMD EPYC, Intel Xeon).", "single points of a molecule or a capped cluster in HSE06-D3(BJ), ωB97M-V, r²SCAN+rVV10, in a triple-zeta basis, in PySCF, 4 runs (29 to 35 atoms): 203 to 315 s each on 16 vCPUs (AMD EPYC, Intel Xeon)."]}